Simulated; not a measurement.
{"formula": "BaBi2Ta2O9", "space_group": "I4/mmm", "property": "spin–orbit splittings at the band edges", "method": {"name": "r²SCAN with spin–orbit coupling", "program": "dft", "known_error": "In our tests on 11 semiconductors with no atom heavier than tellurium, r²SCAN's split-off energies were typically 5% under the measured ones (in Carrier and Wei, arXiv:cond-mat/0403409), while its gaps are usually too narrow, and its spin splittings have had only one test against measurement (Sakano et al., arXiv:1205.3005)."}, "notes": ["The bands, and so the gap, were made self-consistent with spin–orbit coupling, with no atom moved.", "The crystal has an inversion, which with time reversal keeps every level twofold, so no band's spins are split.", "Coordinates of k are in the reciprocal axes of the conventional cell.", "The remaining notes are on the crystal's structure and ground state.", "A real form can lie above another if it is made at high pressure or temperature. DFT can also misrank two forms, as r²SCAN puts rutile above anatase, and hcp Co above bcc.", "With spin–orbit coupling a gap in r²SCAN is usually too narrow, so it needn't be nearer the real one than the gap without."], "structure": {"cell": {"a": 3.936, "c": 24.773}, "sites": [["Ba", "2a", 0, 0, 0], ["Bi", "4e", 0, 0, 0.2013], ["Ta", "4e", 0, 0, 0.411], ["O", "2b", 0, 0, 0.5], ["O", "4d", 0, 0.5, 0.25], ["O", "4e", 0, 0, 0.3357], ["O", "8g", 0, 0.5, 0.0816]], "relaxed_in": "r²SCAN", "starting_structure": "a calculated one from the Materials Project"}, "values": {"r²SCAN_gap_without_the_coupling_eV": 2.62, "r²SCAN_gap_with_the_coupling_eV": 2.16, "valence_top_at": "zone-boundary point k = (0.5, 0.5, 0)", "conduction_bottom_at": "zone-boundary point k = (0, 0, 1)", "valence_spin_splitting_meV": 0, "valence_spin_splitting_coefficient_α_eV_Å": 0, "conduction_spin_splitting_meV": 0, "conduction_spin_splitting_coefficient_α_eV_Å": 0}, "ground_state": {"method": "r²SCAN", "program": "dft", "energy_above_hull_meV_per_atom": 17, "magnetic_order": "none"}, "notes_on_the_results": {"notes": ["Without the coupling, neither edge is a threefold level that lies clear of the other bands, so no split-off energy is given.", "The remaining notes are on the crystal's structure and ground state.", "The crystal lies 17 meV per atom above another structure of this formula, one built by analogy with a form of BaBi₂Nb₂O₉, in space group Cmc2_1.", "Without spin–orbit coupling, a wide gap in r²SCAN of an oxide of Bi is typically within about 10% of the measured edge of absorption."]}, "run_times": {"this_property": ["r²SCAN+SOC single point with band energies (14 atoms, 49 k-points, with a search for the band edges): 51 s on 16 vCPUs (AMD EPYC)."]}}